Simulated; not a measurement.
{"material": "amorphous Sc₀.₆Si₀.₄O₁.₀₃N₀.₄₄ on Si", "family": "amorphous insulators on silicon, germanium and other cubic channels", "design": {"channel": "Si", "host": "Sc", "guest": "Si", "share": 0.4, "nitrogen": 0.3}, "what": "one cell of amorphous Sc₀.₆Si₀.₄O₁.₀₃N₀.₄₄", "formula": "Sc27N19O48Si18", "method": "Quenched from the melt with the learned potential PET-MAD, which also gave the vibrations, and relaxed with its cell in r²SCAN (our DFT code). The gap with vibrations is from one snapshot, so its difference from the gap at rest is noisy. A gap is at Γ. It passes over one filled level for every 20 anions, and up to as many empty ones that are spread over fewer than ten atoms. The optical permittivity is from r²SCAN in VASP.", "check_against_measurements": {"summary": "This method failed its check, against internal photoemission from one group on 12 channels and photoemission from seven groups on silicon. Between channels, a change in the insulator's conduction edge over the channel's valence edge was 0.68 eV off (root mean square), where 0.5 was allowed and predicting no change gives 0.70. A change of insulator was 0.69 eV off for electrons, against 0.64, and 0.87 for holes, against 0.92. Without silica, both were about twice as far off as predicting no change. Against internal photoemission, the conduction edges of insulators other than silica lay 0.5 eV too low on silicon, on average, and 0.5 eV too high on germanium. Barriers for holes were 0.7 eV too high on average, and Al₂O₃'s and HfO₂'s on silicon 0.9 to 2.3 eV too high. Nine of the alloy channels weren't compared, SiGe among them. The channel's gap, which the barrier for electrons subtracts, is unchecked, as are the density, the permittivity and the bonds.", "properties": {}}, "caveats": ["By our own rule, a cell is partly crystallised if its cations' strongest Bragg peak is over half a perfect crystal's. Glassy ones have 0.15 to 0.4 of it, and some lie between.", "The hybrid's gaps of these glasses can miss those of real films by about 2 eV either way. Silica's is 9.9 eV against a measured 8.9 (Afanas'ev and Stesmans, 2000)."], "quench_ps": 13.8, "partly_crystallised": false, "density_g_cm3": 3.056, "optical_permittivity_zz": 3.746, "gap_ev": {"r2scan": 3.196, "hse06": 4.07, "dielectric_dependent_pbe0": 4.973, "dielectric_dependent_pbe0_with_vibrations": 5.277}, "cations": {"Sc": {"anions_around": 5.519, "median_bond_angstrom": 2.142}, "Si": {"anions_around": 4.0, "median_bond_angstrom": 1.673}}, "largest_force_left_ev_angstrom": 0.021, "structure_from_learned_potential": {"lattice_angstrom": [[11.451, 0.0, 0.0], [0.0, 11.451, 0.0], [0.0, 0.0, 11.451]], "sites_fractional": [["O", 0.7266, 0.4818, 0.9129], ["Sc", 0.7632, 0.8271, 0.8016], ["Sc", 0.9144, 0.4807, 0.9332], ["Sc", 0.1723, 0.4375, 0.0712], ["Sc", 0.6364, 0.084, 0.7676], ["O", 0.8187, 0.3218, 0.5018], ["O", 0.468, 0.096, 0.8326], ["N", 0.8069, 0.0117, 0.734], ["Sc", 0.6251, 0.0835, 0.1159], ["N", 0.9836, 0.6356, 0.8964], ["O", 0.7874, 0.6499, 0.7432], ["Si", 0.3312, 0.3769, 0.7274], ["Sc", 0.0158, 0.0036, 0.0018], ["O", 0.1803, 0.8643, 0.5243], ["N", 0.1194, 0.8446, 0.9304], ["O", 0.9807, 0.7543, 0.1143], ["O", 0.3016, 0.7039, 0.8535], ["O", 0.6506, 0.9077, 0.3897], ["O", 0.9579, 0.1865, 0.6462], ["Sc", 0.4294, 0.5506, 0.8791], ["Si", 0.3628, 0.629, 0.0956], ["Si", 0.6938, 0.5986, 0.84], ["Sc", 0.7286, 0.2778, 0.321], ["Sc", 0.6187, 0.0629, 0.4335], ["O", 0.1747, 0.9617, 0.1509], ["O", 0.7834, 0.2693, 0.1234], ["Si", 0.9516, 0.0659, 0.7288], ["N", 0.8867, 0.8683, 0.9378], ["O", 0.7976, 0.0638, 0.4915], ["Sc", 0.379, 0.242, 0.9285], ["O", 0.523, 0.538, 0.4138], ["Sc", 0.5552, 0.8351, 0.9899], ["O", 0.3834, 0.6927, 0.6457], ["O", 0.0443, 0.3761, 0.9752], ["N", 0.2708, 0.2937, 0.0641], ["O", 0.549, 0.3448, 0.2611], ["Si", 0.2419, 0.5839, 0.3101], ["N", 0.0346, 0.1639, 0.1097], ["Si", 0.8923, 0.1699, 0.1548], ["O", 0.7269, 0.8245, 0.1182], ["Sc", 0.7902, 0.6811, 0.1885], ["O", 0.3206, 0.1186, 0.2478], ["Sc", 0.9421, 0.1684, 0.4666], ["Sc", 0.1281, 0.802, 0.1882], ["O", 0.7744, 0.4461, 0.3048], ["O", 0.6777, 0.9772, 0.9595], ["O", 0.3221, 0.3391, 0.3694], ["N", 0.7661, 0.7001, 0.3859], ["Si", 0.2589, 0.8029, 0.9506], ["Sc", 0.1202, 0.6899, 0.4945], ["N", 0.8406, 0.0383, 0.1096], ["O", 0.1918, 0.72, 0.3232], ["N", 0.3728, 0.897, 0.9542], ["O", 0.4784, 0.1752, 0.0689], ["O", 0.324, 0.9449, 0.7283], ["Sc", 0.1255, 0.221, 0.9481], ["Si", 0.9918, 0.7619, 0.9649], ["O", 0.5333, 0.7394, 0.32], ["O", 0.5669, 0.5828, 0.7712], ["N", 0.2298, 0.2884, 0.7856], ["N", 0.377, 0.3949, 0.5856], ["O", 0.6436, 0.1283, 0.2775], ["N", 0.0194, 0.9658, 0.6377], ["O", 0.9665, 0.442, 0.7496], ["Si", 0.7586, 0.9754, 0.5971], ["O", 0.2717, 0.0908, 0.9321], ["O", 0.3151, 0.5252, 0.0129], ["Sc", 0.1436, 0.106, 0.2495], ["Sc", 0.4889, 0.3655, 0.426], ["Sc", 0.5174, 0.5786, 0.5937], ["N", 0.1374, 0.6928, 0.6776], ["O", 0.6602, 0.4524, 0.5754], ["O", 0.1393, 0.3376, 0.5347], ["O", 0.4407, 0.3789, 0.8268], ["O", 0.6835, 0.7135, 0.9233], ["O", 0.8035, 0.8371, 0.5814], ["Sc", 0.0707, 0.313, 0.6938], ["Si", 0.7904, 0.9239, 0.0372], ["Sc", 0.4906, 0.8597, 0.6558], ["Si", 0.5179, 0.6037, 0.2867], ["O", 0.6227, 0.581, 0.1921], ["N", 0.2299, 0.543, 0.4499], ["O", 0.2905, 0.5174, 0.7592], ["Si", 0.6978, 0.3125, 0.5827], ["N", 0.0201, 0.1016, 0.8546], ["N", 0.0693, 0.058, 0.4055], ["O", 0.8451, 0.543, 0.0998], ["O", 0.5787, 0.8608, 0.797], ["O", 0.2634, 0.7344, 0.0826], ["N", 0.9391, 0.6271, 0.527], ["Sc", 0.3868, 0.2715, 0.2], ["Sc", 0.7154, 0.4403, 0.1262], ["Sc", 0.3603, 0.022, 0.1041], ["Si", 0.6354, 0.7731, 0.4125], ["N", 0.3783, 0.5875, 0.2355], ["O", 0.4749, 0.6692, 0.0204], ["O", 0.5822, 0.7397, 0.5441], ["O", 0.5145, 0.9504, 0.1289], ["N", 0.6076, 0.9967, 0.6085], ["O", 0.8902, 0.1991, 0.2984], ["Sc", 0.8043, 0.5119, 0.4595], ["Sc", 0.1529, 0.8787, 0.7077], ["O", 0.6825, 0.2422, 0.7011], ["O", 0.6131, 0.2484, 0.4799], ["Sc", 0.9696, 0.6082, 0.7152], ["Si", 0.2681, 0.653, 0.7209], ["Si", 0.2568, 0.4012, 0.4862], ["Si", 0.8713, 0.7515, 0.4823], ["Si", 0.064, 0.9441, 0.4955], ["Si", 0.3588, 0.0061, 0.8525], ["O", 0.9807, 0.8337, 0.4316], ["O", 0.1561, 0.5224, 0.2173]]}, "structure_after_r2scan": {"lattice_angstrom": [[11.012, -0.182, 0.318], [-0.182, 11.804, -0.236], [0.318, -0.236, 11.526]], "sites_fractional": [["O", 0.7278, 0.4974, 0.8811], ["Sc", 0.7586, 0.843, 0.8133], ["Sc", 0.906, 0.4819, 0.9253], ["Sc", 0.1558, 0.4228, 0.0734], ["Sc", 0.6404, 0.1004, 0.7516], ["O", 0.8343, 0.3236, 0.502], ["O", 0.4762, 0.0946, 0.8341], ["N", 0.8057, 0.0115, 0.7299], ["Sc", 0.6294, 0.0867, 0.1208], ["N", 0.976, 0.637, 0.8956], ["O", 0.7845, 0.677, 0.7355], ["Si", 0.3304, 0.3837, 0.7271], ["Sc", 0.0282, 0.9986, 0.9994], ["O", 0.1949, 0.8622, 0.5193], ["N", 0.123, 0.8428, 0.925], ["O", 0.978, 0.7501, 0.1156], ["O", 0.3069, 0.7043, 0.861], ["O", 0.6531, 0.9029, 0.3875], ["O", 0.9661, 0.1812, 0.6532], ["Sc", 0.42, 0.553, 0.8877], ["Si", 0.3416, 0.6366, 0.103], ["Si", 0.6896, 0.6141, 0.8302], ["Sc", 0.752, 0.2641, 0.3293], ["Sc", 0.6231, 0.0547, 0.4345], ["O", 0.1601, 0.9591, 0.1594], ["O", 0.7902, 0.2559, 0.137], ["Si", 0.9576, 0.0612, 0.7261], ["N", 0.891, 0.8656, 0.9455], ["O", 0.8061, 0.0658, 0.4915], ["Sc", 0.392, 0.2439, 0.9244], ["O", 0.5164, 0.5378, 0.4087], ["Sc", 0.5495, 0.8349, 0.0013], ["O", 0.38, 0.692, 0.6451], ["O", 0.036, 0.3678, 0.9563], ["N", 0.2856, 0.3081, 0.0531], ["O", 0.5586, 0.3412, 0.2532], ["Si", 0.2229, 0.5618, 0.3118], ["N", 0.0468, 0.1647, 0.0956], ["Si", 0.9026, 0.1645, 0.152], ["O", 0.7224, 0.8199, 0.1277], ["Sc", 0.7873, 0.674, 0.1733], ["O", 0.3042, 0.1361, 0.2386], ["Sc", 0.9608, 0.1716, 0.4751], ["Sc", 0.1016, 0.8101, 0.2218], ["O", 0.7797, 0.4339, 0.3131], ["O", 0.6816, 0.9642, 0.9718], ["O", 0.33, 0.3446, 0.37], ["N", 0.7745, 0.6997, 0.3719], ["Si", 0.2602, 0.8038, 0.9592], ["Sc", 0.1328, 0.6921, 0.4994], ["N", 0.8449, 0.0335, 0.1186], ["O", 0.1635, 0.6893, 0.3143], ["N", 0.3737, 0.9031, 0.9598], ["O", 0.4844, 0.1752, 0.067], ["O", 0.3286, 0.9408, 0.7359], ["Sc", 0.1245, 0.2176, 0.9285], ["Si", 0.9921, 0.7605, 0.9657], ["O", 0.5308, 0.7341, 0.3192], ["O", 0.5573, 0.5945, 0.7675], ["N", 0.2259, 0.2887, 0.7758], ["N", 0.378, 0.4058, 0.5845], ["O", 0.6469, 0.1271, 0.2852], ["N", 0.025, 0.96, 0.6351], ["O", 0.9613, 0.4536, 0.7377], ["Si", 0.7637, 0.9734, 0.5912], ["O", 0.2718, 0.0922, 0.9353], ["O", 0.281, 0.5412, 0.0178], ["Sc", 0.1272, 0.1074, 0.2489], ["Sc", 0.5008, 0.3679, 0.4229], ["Sc", 0.5122, 0.5811, 0.5908], ["N", 0.1364, 0.6996, 0.6851], ["O", 0.662, 0.4534, 0.5654], ["O", 0.1348, 0.3335, 0.5307], ["O", 0.4379, 0.3875, 0.8251], ["O", 0.677, 0.7188, 0.9266], ["O", 0.809, 0.844, 0.5616], ["Sc", 0.0657, 0.3231, 0.6939], ["Si", 0.7917, 0.9173, 0.0505], ["Sc", 0.493, 0.8534, 0.6596], ["Si", 0.5068, 0.6017, 0.2862], ["O", 0.6186, 0.5714, 0.192], ["N", 0.226, 0.5399, 0.4545], ["O", 0.2833, 0.5206, 0.7641], ["Si", 0.7021, 0.3192, 0.5781], ["N", 0.0264, 0.0841, 0.8509], ["N", 0.084, 0.0568, 0.4154], ["O", 0.8387, 0.5269, 0.0952], ["O", 0.5753, 0.858, 0.7992], ["O", 0.2521, 0.7476, 0.094], ["N", 0.943, 0.6401, 0.5214], ["Sc", 0.3856, 0.2806, 0.1941], ["Sc", 0.7087, 0.4238, 0.1574], ["Sc", 0.3548, 0.0282, 0.1075], ["Si", 0.6385, 0.7706, 0.4061], ["N", 0.3643, 0.5844, 0.2342], ["O", 0.4646, 0.6709, 0.0284], ["O", 0.5846, 0.7371, 0.5381], ["O", 0.5069, 0.959, 0.1399], ["N", 0.6073, 0.9955, 0.6075], ["O", 0.92, 0.191, 0.2973], ["Sc", 0.8153, 0.5156, 0.4581], ["Sc", 0.1516, 0.8792, 0.7167], ["O", 0.6844, 0.2554, 0.6965], ["O", 0.6185, 0.2492, 0.4793], ["Sc", 0.9624, 0.6166, 0.7158], ["Si", 0.2645, 0.6538, 0.7313], ["Si", 0.2578, 0.405, 0.4875], ["Si", 0.8795, 0.755, 0.4672], ["Si", 0.0798, 0.9424, 0.4947], ["Si", 0.3631, 0.0043, 0.8587], ["O", 0.9969, 0.837, 0.412], ["O", 0.1407, 0.4759, 0.2361]]}, "run_times": ["r²SCAN and HSE06 on the channel's crystal in our DFT code (8 atoms): 26 s on 16 vCPUs (Intel Xeon).", "melt, quench and vibrations of the glass with PET-MAD, 6 runs (112 atoms): 1,580 to 2,376 s each on 4 vCPUs (AMD EPYC, Intel Xeon).", "r²SCAN relaxation of the glass in our DFT code, 6 runs (112 atoms): 109 to 357 s each on 16 vCPUs (AMD EPYC, Intel Xeon).", "levels of the glass in our DFT code, once with HSE06 and twice with dielectric-dependent PBE0, 6 runs (112 atoms): 243 to 431 s each on 16 vCPUs (AMD EPYC, Intel Xeon).", "melt and quench of the insulator on the channel with PET-MAD, 10 runs (231 atoms): 549 to 1,728 s each on 16 vCPUs (AMD EPYC, Intel Xeon).", "r²SCAN relaxation of the stack in our DFT code, 10 runs (231 atoms): 118 to 275 s each on 16 vCPUs (AMD EPYC, Intel Xeon)."]}